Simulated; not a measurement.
{"formula": "MgCo3FeO8", "space_group": "C2/m", "property": "magnetocrystalline anisotropy and orbital moments", "method": {"name": "r²SCAN with spin–orbit coupling, by second variation with a local stand-in for r²SCAN's exchange–correlation kernel in the spins' response", "program": "dft", "known_error": "On insulators with first-row d³ or high-spin d⁵ ions in our tests, it missed the measured anisotropy by up to 0.35 meV per magnetic atom."}, "notes": ["The finest k-mesh has 2,744 points, with 84 empty bands and a smearing of 0.1 eV.", "The remaining notes are on the crystal's structure and ground state.", "In our tests on oxides, the gap in r²SCAN with a U missed measured ones by 0.5 eV on average, and was about as often too wide as too narrow.", "r²SCAN+U can choose the wrong magnetic order, or give one to a crystal that really has none."], "caution": "Some of these results are doubtful; see the notes after them.", "structure": {"cell": {"a": 9.888, "b": 5.68, "c": 5.836, "beta": 123.64}, "sites": [["Mg", "2a", 0, 0, 0], ["Co", "2c", 0, 0, 0.5], ["Co", "4f", 0.25, 0.25, 0.5], ["Fe", "2d", 0, 0.5, 0.5], ["O", "4i", 0.2313, 0, 0.6907], ["O", "4i", 0.2541, 0, 0.2892], ["O", "8j", 0.0221, 0.2378, 0.2922]], "relaxed_in": "r²SCAN+U (U = 2.3 eV on Co and 2.5 eV on Fe)", "starting_structure": "a calculated one from the Materials Project"}, "values": {"anisotropy_constant_MJ_per_m3": null}, "ground_state": {"method": "r²SCAN+U", "program": "dft", "energy_above_hull_meV_per_atom": 100, "magnetic_order": "ferrimagnetic"}, "notes_on_the_results": {"notes": ["None of the figures below is given as a value, since r²SCAN loses the gap that the crystal has in its ground state.", "Spin–orbit coupling is added to the collinear state by second variation. In r²SCAN the spin moments within atomic spheres are Co2 −0.52, Co1 −0.29, Fe 3.82, O1 −0.11, O3 0.08, O2 0.10 μB. This calculation leaves out the U, so its moments and gap differ from the ground state's. The net spin moment gives μ₀M = 0.26 T. The magnetic atoms are taken to be those of Co2 and Fe.", "The easiest direction comes out as [−0.02 1 0]. Spins along [1 0.06 −0.02] cost 0.0009 meV per magnetic atom more, and along [103], the hardest, 0.0286. The barrier between the first two is K = 0.0033 MJ/m³, to within about 0.0051 from the k-points and their smearing.", "Orbital moments within atomic spheres, in second variation, with the spins along [−0.02 1 0] and then along [1 0.06 −0.02], and positive where parallel to the atom's spin: Co2 0.050 and 0.044; Co1 0.028 and 0.042; Fe 0.014 and 0.013; O1 0.006 and 0.006 μB.", "In the calculated order, spins are opposed in all of the Co2–Fe pairs at 2.85 Å. An element's sites are numbered as they come in the structure. The real crystal's pattern can be another.", "The remaining notes are on the crystal's structure and ground state.", "The crystal's structure is within 0.1 Å of space group R-3m."]}, "run_times": {"this_property": ["r²SCAN single point with force-theorem magnetic anisotropy, 3 runs (13 atoms, spin-polarised): from 32 s (4×4×4 k-mesh) to 5.8 min (7×7×7 k-mesh, 14×14×14 k-mesh for the non-self-consistent bands) on 16 vCPUs (AMD EPYC), summing to 8.4 min.", "pymatgen, Ewald sums of magnetic dipoles: 1 s on 4 vCPUs (Intel Xeon).", "Together these used 2.2 vCPU-hours."]}}